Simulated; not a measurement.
{"title": "the dangling bond of (*Si)(*SiH)₂Si• taking F from C₂F₆, on Si(110), with one H on each top Si atom", "sort": "a dangling bond's halogenation", "process": "chemical etching, by neutral molecules or atoms in a vacuum, with no ions, light or solvent", "equation": "(*Si)(*SiH)₂Si• + C₂F₆(g) → (*Si)(*SiH)₂SiF + CF₃(CF₂)(g)", "notation": "A star marks an atom that is bound to the rest of the solid, a dot a dangling bond, and (g) one molecule or atom in the gas.", "surface": "Si(110), with one H on each top Si atom. On the reacting Si atom, H was taken off, which leaves a dangling bond.", "molecules": ["C₂F₆, hexafluoroethane"], "series": [{"series": "A dangling bond takes a halogen from a molecule (the surface: Si(110), with one H on each top Si atom; the site: 1; the atom's end groups: none; the atom's bonds to the solid: 3)", "what_changes": "the etchant", "here": "C₂F₆"}, {"series": "A dangling bond takes a halogen from a molecule (the etchant: C₂F₆; the atom's end groups: none; the atom's bonds to the solid: 3)", "what_changes": "the surface and its site", "here": "Si(110), with one H on each top Si atom; site 1; (*Si)(*SiH)₂Si"}], "method": {"slab": "The slab was cut from the bulk crystal, with 5 atomic layers and an H-capped back. The lowest layer and its H are held. For this record DFT relaxed all but the 24 held atoms of the slab's 83 (Si₆₀H₂₃), in a periodic cell of 11.53 by 10.87 Å at 90° (1.25 nm²) that is 27.5 Å high. The cell's sides and the held atoms' places were set beforehand, with our DFT code, another plane-wave PAW code.", "dft": "Plane-wave PAW DFT in VASP 6.6.1, with a cutoff of 500 eV, a 2×2 mesh of k-points shifted from Γ by 0.5 and 0.5 of a step, Gaussian smearing of 0.01 eV and a dipole correction. Each gas is one molecule in a box, at the same cutoff. The PAW datasets are VASP's C_GW_new, F_GW_new, H_GW and Si, whose projectors are applied in real space on slabs. Structures were converged on r²SCAN+rVV10's own forces, to 0.03 eV/Å unless a doubt says otherwise, by our optimiser, in which a learned potential only chooses the next point. Each energy is then a single point from a fresh start, with its total moment held at a whole number. Where a closed shell on a slab had orbitals that polarise easily, or a narrow gap, a start with opposed moments was tried too, and a triplet if that won, if the gap was narrow or, in r²SCAN+rVV10, if one atom had filled and empty levels close together. A molecule with a small gap was tried at other total moments. Other methods began from r²SCAN+rVV10's moments, and on a slab kept an open shell's total. The lowest state is given, and that search can miss a lower one. The values in HSE06-D3(BJ), rev-vdW-DF2 and RPBE are such single points on r²SCAN+rVV10's structures, and not those methods' own minima or saddles. RPBE has no dispersion term, so can put a state that dispersion binds, as it does a large adsorbed molecule, far too high. Short launches in RPBE start each run, seed its spins, and print the charges of r²SCAN+rVV10's orbitals, which they then hold still. Their energies and forces, of which VASP can warn, aren't used. HSE06's exact exchange is on VASP's coarser grid (PRECFOCK = Fast), which by an estimate puts about 1% of such cases off by 0.02 to 0.05 eV, or over 10% of a small value.", "search": "Paths were searched with the potential PET-MAD (PET-MAD-S 1.6, learned from r²SCAN without spin), with D3(BJ) added. From 1 choice of reacting atoms it relaxed 80 poses with the bonds half made, tried to climb from 16 of them to saddles, and drove the bonds from 26 other starts, and found 0 paths. One of the lowest paths was then tried in DFT. Each saddle has a negative curvature in DFT, and was followed down on both sides. A lower path, or another reaction altogether, may exist. Any barrier between the gas and the path's start wasn't searched for in DFT. Beside those counts, a second search from 35 new starts, with another learned potential, offered DFT one further path. The path that is given came from it. The lowest product was also sought by a second search, from new starts.", "clusters": "A value “on a cluster” is the slab's in HSE06-D3(BJ), plus the named method's less HSE06-D3(BJ)'s on C2H9F6Si4, which is cut from each structure around the reacting atoms, with H on its 7 cut bonds. A gas is its own cluster. Those runs are PySCF's, all-electron and scalar-relativistic (X2C), with density fitting and no counterpoise correction. The functionals are in x2c-TZVPPall with added diffuse functions, and the VV10 and rVV10 terms are evaluated on densities that were converged without them. Whatever the cluster leaves out, such as most of a molecule's binding by dispersion, stays the hybrid's. As a test of the cut, the change from r²SCAN+rVV10 to HSE06-D3(BJ) in the barrier differs by 0.06 eV between cluster and slab, or 6% of that value. In six steps of deposition, ωB97M-V's values on a cluster lay a mean 0.07 eV (6%) from its values on the whole slab in our DFT code, mostly binding more, and 0.19 eV (25%) for one adsorption.", "zero_point_terms": "They are harmonic, from the vibrations of 14 atoms at and around the reacting bonds, with all the others held. DFT's are from central differences of 0.03 Å, which soften the turning of an X–H, so that a free H₂'s or HF's reads up to about 200i cm⁻¹. "}, "known_errors": ["For five abstractions of H from silanes and germane by H or Br atoms in the gas, whose measured activation energies are 0.03 to 0.22 eV, r²SCAN+rVV10 and HSE06-D3(BJ) gave no barrier, and CCSD(T) on r²SCAN+rVV10's paths was 67% too low, so all missed our mark. These checks, and any counts of repeated searches, are from calculations in our DFT code, another code. The quickest 26 of 28 steps that were searched afresh in both codes had the same sort of outcome, though in one a search found only a part of the path. Their r²SCAN+rVV10 barriers and other energies differed by a mean 0.018 eV (under 2%), and by at most 0.05 eV but for two reaction energies (0.13 and 0.28 eV), whose searches probably found different products. The other 2 weren't compared.", "In a random 44 steps with a whole barrier, a harder search from another seed moved that by a mean 0.04 eV (3%), and lowered no highest saddle by over 0.05 eV, but in two it found only a barrier 0.3 or 0.5 eV (5 or 48%) higher. Of eight with a partial or stray path, it lowered one by 1.05 eV (75% of those barriers' mean). Of 11 with no barrier, it gave a saddle in one. ", "Energies are electronic ones, extrapolated to no smearing, with no zero-point, thermal or entropy terms and no spin–orbit coupling. They hold for this slab and coverage, and the slab's size wasn't varied for this case."], "doubts": ["Semilocal DFT spreads an unpaired electron too widely, which usually lowers a radical's barriers, and can remove them."], "reacting_bonds": {"mechanism_searched": "The reacting Si atom takes F from the molecule, whose rest leaves as a radical.", "site_and_mechanism": "directly", "bonds_to_form": ["Si49–F84"], "bonds_to_break": ["F84–C85"]}, "outcome": "One saddle was found on the path.", "values": [{"quantity": "barrier", "definition": "The energy of the saddle less that of the path's start.", "eV": {"r²SCAN+rVV10": 1.07, "HSE06-D3(BJ)": 1.36, "rev-vdW-DF2": 0.87, "RPBE": 1.07, "ωB97M-V on a cluster": 1.45}, "agreement": "The slab's 3 methods with dispersion span 0.49 eV, or 46% of r²SCAN+rVV10's value.", "zero_point_term_to_add_eV": {"r²SCAN+rVV10": -0.07}}, {"quantity": "saddle's energy from the gas", "definition": "The energy of the saddle less that of the reactants apart. It's negative where the saddle lies below the gas's level.", "eV": {"r²SCAN+rVV10": 0.89, "HSE06-D3(BJ)": 1.21, "rev-vdW-DF2": 0.7, "RPBE": 1.12, "ωB97M-V on a cluster": 1.3}, "agreement": "The slab's 3 methods with dispersion agree on the sign, and span 0.51 eV, or 57% of r²SCAN+rVV10's value. RPBE, without dispersion, has the same sign as r²SCAN+rVV10.", "zero_point_term_to_add_eV": {"r²SCAN+rVV10": -0.06}}, {"quantity": "reverse barrier", "definition": "The energy of the saddle less that of the path's end.", "eV": {"r²SCAN+rVV10": 1.62, "HSE06-D3(BJ)": 1.76, "rev-vdW-DF2": 1.34, "RPBE": 1.49, "ωB97M-V on a cluster": 1.93}, "agreement": "The slab's 3 methods with dispersion span 0.42 eV, or 26% of r²SCAN+rVV10's value.", "zero_point_term_to_add_eV": {"r²SCAN+rVV10": -0.02}}, {"quantity": "largest rise", "definition": "Each method's own largest rise from one state to a later one, between the reactants and the products, among the states that it calculated. In r²SCAN+rVV10 it's from the path's start to the saddle.", "eV": {"r²SCAN+rVV10": 1.07, "HSE06-D3(BJ)": 1.36, "rev-vdW-DF2": 0.87, "RPBE": 1.12, "ωB97M-V on a cluster": 1.45}, "agreement": "The slab's 3 methods with dispersion span 0.49 eV, or 46% of r²SCAN+rVV10's value.", "zero_point_term_to_add_eV": {"r²SCAN+rVV10": -0.07}}, {"quantity": "adsorption energy", "definition": "The energy of the path's start less that of the reactants apart. It's negative where the gas binds, before it reacts. Only places near the reacting sites were searched.", "eV": {"r²SCAN+rVV10": -0.18, "HSE06-D3(BJ)": -0.16, "rev-vdW-DF2": -0.17, "RPBE": 0.05, "ωB97M-V on a cluster": -0.15}, "agreement": "The slab's 3 methods with dispersion agree on the sign, and span 0.02 eV, or 11% of r²SCAN+rVV10's value. RPBE, without dispersion, has the opposite sign to r²SCAN+rVV10.", "zero_point_term_to_add_eV": {"r²SCAN+rVV10": 0.01}}, {"quantity": "reaction energy", "definition": "The energy of the products apart less that of the reactants apart. It's negative where the step releases energy. The surface after was relaxed from this path's end, and may not be in its lowest form.", "eV": {"r²SCAN+rVV10": -0.48, "HSE06-D3(BJ)": -0.35, "rev-vdW-DF2": -0.42, "RPBE": -0.47, "ωB97M-V on a cluster": -0.42}, "agreement": "The slab's 3 methods with dispersion agree on the sign, and span 0.13 eV, or 27% of r²SCAN+rVV10's value. RPBE, without dispersion, has the same sign as r²SCAN+rVV10.", "zero_point_term_to_add_eV": {"r²SCAN+rVV10": -0.05}}, {"quantity": "reaction energy before anything leaves", "definition": "The energy of the path's end less that of the reactants apart.", "eV": {"r²SCAN+rVV10": -0.73, "HSE06-D3(BJ)": -0.55, "rev-vdW-DF2": -0.64, "RPBE": -0.36, "ωB97M-V on a cluster": -0.63}, "agreement": "The slab's 3 methods with dispersion agree on the sign, and span 0.18 eV, or 25% of r²SCAN+rVV10's value. RPBE, without dispersion, has the same sign as r²SCAN+rVV10.", "zero_point_term_to_add_eV": {"r²SCAN+rVV10": -0.04}}, {"quantity": "desorption energy of what leaves", "definition": "The energy of the products apart less that of the path's end. It includes the surface's relaxation afterwards, and no barrier to it was searched for.", "eV": {"r²SCAN+rVV10": 0.25, "HSE06-D3(BJ)": 0.2, "rev-vdW-DF2": 0.22, "RPBE": -0.11, "ωB97M-V on a cluster": 0.21}, "agreement": "The slab's 3 methods with dispersion agree on the sign, and span 0.05 eV, or 20% of r²SCAN+rVV10's value. RPBE, without dispersion, has the opposite sign to r²SCAN+rVV10.", "zero_point_term_to_add_eV": {"r²SCAN+rVV10": -0.01}}], "rate_constants": {"about": "log₁₀ of rates in s⁻¹ over one saddle at one site, by harmonic transition-state theory. Each takes its method's energies, and r²SCAN+rVV10's quantum vibrations of the atoms that the zero-point terms cover, with those under 50 cm⁻¹ raised to that. The spread is that of the methods with dispersion. It isn't the whole error, since tunnelling, other paths, anharmonic motion and the other atoms' entropy are left out. None is given where a barrier is too low for the theory, or from a molecule that the method binds by under 3kT. They haven't been checked against measurements, and aren't rates of growth or etching.", "tables": [{"of": "From the gas over the saddle. It's for a free site and an ideal gas at 1 Torr, and holds while adsorbed molecules mostly desorb again. None is given where they would mostly fill the site.", "rates": [{"celsius": 25, "log10_per_second": {"r²SCAN+rVV10": -13.1, "HSE06-D3(BJ)": -18.4, "rev-vdW-DF2": -9.9, "RPBE": -17.0, "ωB97M-V on a cluster": -20.0}, "spread_in_decades": 10.1}, {"celsius": 250, "log10_per_second": {"r²SCAN+rVV10": -6.4, "HSE06-D3(BJ)": -9.5, "rev-vdW-DF2": -4.6, "RPBE": -8.7, "ωB97M-V on a cluster": -10.4}, "spread_in_decades": 5.8}, {"celsius": 600, "log10_per_second": {"r²SCAN+rVV10": -2.7, "HSE06-D3(BJ)": -4.5, "rev-vdW-DF2": -1.6, "RPBE": -4.0, "ωB97M-V on a cluster": -5.1}, "spread_in_decades": 3.5}]}, {"of": "From the path's start over the saddle. The molecule can desorb instead, so this doesn't rank gases by how readily they react.", "rates": [{"celsius": 25, "log10_per_second": {"r²SCAN+rVV10": -4.4, "HSE06-D3(BJ)": -9.3, "rev-vdW-DF2": -1.0, "RPBE": null, "ωB97M-V on a cluster": -10.8}, "spread_in_decades": 9.8}, {"celsius": 250, "log10_per_second": {"r²SCAN+rVV10": 3.1, "HSE06-D3(BJ)": 0.2, "rev-vdW-DF2": 5.0, "RPBE": null, "ωB97M-V on a cluster": -0.6}, "spread_in_decades": 5.6}]}, {"of": "Backwards from the path's end over the saddle. The molecule can desorb instead, so this doesn't rank gases by how readily they react.", "rates": [{"celsius": 25, "log10_per_second": {"r²SCAN+rVV10": -14.9, "HSE06-D3(BJ)": -17.3, "rev-vdW-DF2": -10.2, "RPBE": null, "ωB97M-V on a cluster": -20.1}, "spread_in_decades": 9.9}, {"celsius": 250, "log10_per_second": {"r²SCAN+rVV10": -3.2, "HSE06-D3(BJ)": -4.6, "rev-vdW-DF2": -0.5, "RPBE": null, "ωB97M-V on a cluster": -6.2}, "spread_in_decades": 5.7}, {"celsius": 600, "log10_per_second": {"r²SCAN+rVV10": 3.0, "HSE06-D3(BJ)": null, "rev-vdW-DF2": null, "RPBE": null, "ωB97M-V on a cluster": null}}]}]}, "notes": ["A separate search over sites and conformers found no product of this equation alone that lies more than 0.05 eV below this path's."], "states": {"about": "All of these are r²SCAN+rVV10's, unless a key names another method. An atom's number is its place in the cell, and a bonded neighbour is any atom within about 1.3 times the sum of the covalent radii, which at a saddle can be a mere contact. Energies count from the surface before the step, with any arriving gas far away. An imaginary wavenumber is from DFT's curvature along a direction that the optimiser's model gave, so its size is roughly a lower limit. Stiff vibrations are the harmonic ones above 1300 cm⁻¹, of the atoms around the reacting bonds alone. An atom's moment is that within its Voronoi cell. A slab's gap and edges are those of the whole thin slab at its k-points, surface states and underside included, so they aren't the material's own. Those points omit Γ, so they can overstate even the slab's gap, and serve only to compare states. Where a molecule has no bound empty level, its LUMO is a state of its box. The dipole is the whole cell's, and is positive where its positive end is on top. Bader's charges are left out where their basins were doubtful, and on a slab with covalent bonds between like atoms, where their signs can mislead. Hirshfeld's are on another scale, and are usually several times smaller. ", "in_order": [{"state": "the surface before the step", "is": "a minimum", "stiff_vibrations_per_cm": [2150, 2152], "bonded_neighbours_Å": {"Si49": "Si58 2.33, Si56 2.33, Si46 2.33"}, "hirshfeld_charges_e": {"Si49": 0.02}, "moments_muB": {"cell": 1.0, "Si49": 0.66}, "gap_eV": {"r²SCAN+rVV10": 1.21, "HSE06-D3(BJ)": 1.57}, "band_edges_from_the_vacuum_eV": {"r²SCAN+rVV10": {"highest_filled": -5.07, "lowest_empty": -3.87}, "HSE06-D3(BJ)": {"highest_filled": -5.28, "lowest_empty": -3.71}}, "dipole_e_Å": -0.01}, {"state": "the arriving gas", "is": "a molecule of C₂F₆", "lengths_Å": {"F84–C85": 1.33}, "stiff_vibrations_per_cm": [1395], "bonded_neighbours_Å": {"F84": "C85 1.33", "C85": "F84 1.33, F87 1.33, F86 1.33, C88 1.55"}, "hirshfeld_charges_e": {"F84": -0.08, "C85": 0.25}, "homo_lumo_gap_eV": {"r²SCAN+rVV10": 9.82, "HSE06-D3(BJ)": 10.63}}, {"state": "the path's start", "is": "a minimum", "energy_eV": -0.18, "lengths_Å": {"Si49–F84": 3.81, "F84–C85": 1.33}, "stiff_vibrations_per_cm": [1392, 2150, 2152], "bonded_neighbours_Å": {"Si49": "Si56 2.33, Si58 2.33, Si46 2.33", "F84": "C85 1.33", "C85": "F86 1.33, F84 1.33, F87 1.33, C88 1.55"}, "hirshfeld_charges_e": {"Si49": 0.02, "F84": -0.07, "C85": 0.26}, "moments_muB": {"cell": 1.0, "Si49": 0.64}, "gap_eV": {"r²SCAN+rVV10": 1.2, "HSE06-D3(BJ)": 1.56}, "dipole_e_Å": 0.0}, {"state": "the saddle", "is": "a saddle", "energy_eV": 0.89, "lengths_Å": {"Si49–F84": 2.08, "F84–C85": 1.69}, "angles_deg": {"C85–F84–Si49": 170}, "imaginary_wavenumber_per_cm": 688, "stiff_vibrations_per_cm": [1350, 2144, 2146], "bonded_neighbours_Å": {"Si49": "F84 2.08, Si46 2.32, Si58 2.32, Si56 2.32", "F84": "C85 1.69, Si49 2.08", "C85": "F87 1.31, F86 1.31, F84 1.69, C88 1.52"}, "hirshfeld_charges_e": {"Si49": 0.08, "F84": -0.15, "C85": 0.23}, "moments_muB": {"cell": 1.0, "Si49": 0.35, "C85": 0.29}, "gap_eV": {"r²SCAN+rVV10": 1.0, "HSE06-D3(BJ)": 1.29}, "dipole_e_Å": 0.06}, {"state": "the path's end", "is": "a minimum", "energy_eV": -0.73, "lengths_Å": {"Si49–F84": 1.63, "F84–C85": 2.94}, "stiff_vibrations_per_cm": [1387, 2148, 2151], "bonded_neighbours_Å": {"Si49": "F84 1.63, Si56 2.34, Si58 2.34, Si46 2.35", "F84": "Si49 1.63", "C85": "F86 1.32, F87 1.33, C88 1.51"}, "hirshfeld_charges_e": {"Si49": 0.17, "F84": -0.19, "C85": 0.16}, "moments_muB": {"cell": 1.0, "C85": 0.73}, "gap_eV": {"r²SCAN+rVV10": 2.07, "HSE06-D3(BJ)": 2.5}, "dipole_e_Å": -0.2}, {"state": "the surface after the step", "is": "a minimum", "lengths_Å": {"Si49–F84": 1.62}, "stiff_vibrations_per_cm": [2147, 2150], "bonded_neighbours_Å": {"Si49": "F84 1.62, Si58 2.34, Si56 2.34, Si46 2.35", "F84": "Si49 1.62"}, "hirshfeld_charges_e": {"Si49": 0.18, "F84": -0.19}, "gap_eV": {"r²SCAN+rVV10": 2.08, "HSE06-D3(BJ)": 2.51}, "band_edges_from_the_vacuum_eV": {"r²SCAN+rVV10": {"highest_filled": -5.45, "lowest_empty": -3.37}, "HSE06-D3(BJ)": {"highest_filled": -5.69, "lowest_empty": -3.18}}, "dipole_e_Å": -0.1}, {"state": "the leaving gas", "is": "a molecule of C₂F₅", "stiff_vibrations_per_cm": [1388], "bonded_neighbours_Å": {"C85": "F86 1.32, F87 1.32, C88 1.51"}, "hirshfeld_charges_e": {"C85": 0.15}, "moments_muB": {"molecule": 1.0, "C85": 0.74}, "homo_lumo_gap_eV": {"r²SCAN+rVV10": 3.37, "HSE06-D3(BJ)": 4.39}}]}, "structures": {"about": "Positions in Å of the reacting groups and the atoms that hold them, with the vacuum along +z. The minima and saddles are r²SCAN+rVV10's. The slab is periodic in its plane, so two bonded atoms may be printed a cell apart.", "the path's start": "Si46 5.76 2.71 12.96; Si49 5.77 4.12 14.82; Si56 3.84 5.43 14.88; Si58 7.69 5.43 14.88; F84 5.66 1.82 17.85; C85 5.35 1.06 18.90; F86 6.36 1.08 19.76; F87 5.17 -0.20 18.48; C88 4.07 1.59 19.57; F89 4.25 2.85 19.96; F90 3.78 0.84 20.64; F91 3.05 1.53 18.72", "the saddle": "Si46 5.76 2.71 12.96; Si49 5.77 4.13 14.79; Si56 3.84 5.42 14.87; Si58 7.69 5.43 14.87; F84 5.80 3.10 16.60; C85 5.91 2.53 18.18; F86 7.15 2.74 18.54; F87 5.62 1.25 18.14; C88 4.90 3.36 18.95; F89 5.20 4.65 18.86; F90 4.90 3.02 20.25; F91 3.67 3.16 18.47", "the path's end": "Si46 5.76 2.71 12.95; Si49 5.76 4.10 14.84; Si56 3.83 5.43 14.87; Si58 7.69 5.43 14.87; F84 5.77 3.14 16.15; C85 5.90 1.23 18.38; F86 7.11 1.21 18.91; F87 5.39 0.01 18.26; C88 4.96 2.22 19.04; F89 5.53 3.43 19.08; F90 4.68 1.85 20.30; F91 3.81 2.29 18.37"}, "run_times": ["search for the step's paths with the learned potential PET-MAD and D3(BJ) (91 atoms): 1,413 s on 16 vCPUs (AMD EPYC).", "starts for a second search with the learned potential PET-MAD and D3(BJ) (91 atoms): 374 s on 8 vCPUs (AMD EPYC).", "searches for saddles and their ends with a learned potential, and not DFT (91 atoms): 25 s on one shared H100.", "single points on a second search's paths with the learned potential PET-MAD and D3(BJ) (91 atoms): 78 s on 4 vCPUs (AMD EPYC).", "search for the lowest product with the learned potential PET-MAD and D3(BJ) (91 atoms): 129 s on 16 vCPUs (AMD EPYC).", "first guesses at the step's saddles with the learned potential PET-MAD and D3(BJ) (91 atoms): 335 s on 16 vCPUs (AMD EPYC).", "relaxations with a learned potential, and not DFT (84 atoms): 18 s on one shared H100.", "checks of the proposed structures with the learned potential PET-MAD and D3(BJ) (91 atoms): 60 s on 8 vCPUs (AMD EPYC).", "single points of a molecule or a capped cluster in HSE06-D3(BJ), ωB97M-V, r²SCAN+rVV10, in a triple-zeta basis, in PySCF, 4 runs (7 to 14 atoms): 68 to 185 s each on 8 vCPUs (AMD EPYC, Intel Xeon).", "single points of a molecule or a capped cluster in HSE06-D3(BJ), ωB97M-V, r²SCAN+rVV10, in a triple-zeta basis, in PySCF, 3 runs (21 atoms): 439 to 451 s each on 16 vCPUs (AMD EPYC, Intel Xeon)."]}